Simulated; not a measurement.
{"formula": "CuSe3O9", "space_group": "Cc", "property": "band gap", "method": {"name": "HSE06, without phonons or spin–orbit coupling", "program": "dft", "known_error": "In our tests on nine magnetic oxides of copper, HSE06's gap was always wider than the measured one, by 1.4 eV on average."}, "notes": ["The least direct gap is taken within one spin.", "HSE06's band edges were sought on its k-mesh, at points where the ground state's bands lie at or near their edges, and where its own levels pointed to a narrower gap. So a place that symmetry doesn't fix is usually taken from those bands, and is only rough.", "Excitations within a partly filled d shell can absorb light far below this gap.", "Coordinates of k are in the reciprocal axes of the conventional cell.", "The remaining notes are on the crystal's structure and ground state.", "r²SCAN binds monovalent Cu in oxides too weakly against divalent Cu and the metal, by about 0.1 eV for each Cu atom in our test against measurement. So it makes Cu₂O unstable against CuO and Cu, though the real one is stable.", "r²SCAN can choose the wrong magnetic order, or give one to a crystal that really has none."], "values": {"band_gap_eV": 3.78, "gap_type": "indirect", "valence_top_at": "near k = (0, 0.5, 0)", "conduction_bottom_at": "zone-boundary point k = (1, 0, 0)", "least_direct_gap_eV": 3.87, "least_direct_gap_at": "zone-boundary point k = (1, 0, 0)", "sizes_of_the_largest_moments_within_atomic_spheres_μB": {"Cu": 0.78}}, "structure": {"cell": {"a": 12.58, "b": 7.968, "c": 9.811, "beta": 124.78}, "sites": [["Cu", "4a", 0, 0.1679, 0], ["Se", "4a", 0.14, 0.1428, 0.8156], ["Se", "4a", 0.2075, 0.4835, 0.2048], ["Se", "4a", 0.347, 0.2108, 0.6485], ["O", "4a", 0.0066, 0.1305, 0.8127], ["O", "4a", 0.1, 0.0597, 0.6426], ["O", "4a", 0.0963, 0.4172, 0.7093], ["O", "4a", 0.1575, 0.3094, 0.0973], ["O", "4a", 0.2622, 0.1072, 0.4767], ["O", "4a", 0.2429, 0.3997, 0.5843], ["O", "4a", 0.3387, 0.4644, 0.3913], ["O", "4a", 0.3717, 0.1466, 0.8186], ["O", "4a", 0.4822, 0.2781, 0.6775]], "relaxed_in": "r²SCAN", "starting_structure": "a calculated one from the Alexandria database"}, "ground_state": {"method": "r²SCAN", "program": "dft", "energy_above_hull_meV_per_atom": 76, "band_gap_eV": 1.49, "magnetic_order": "ferromagnetic"}, "notes_on_the_results": {"notes": ["Both edges belong to the minority spin."]}, "run_times": {"this_property": ["HSE06 single point with band energies (26 atoms, 18 k-points, bands at 6 k-points, spin-polarised): 96 s on 16 vCPUs (AMD EPYC)."]}}